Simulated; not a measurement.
{"material": "amorphous SiO₂/largely crystalline HfO₂ with an oxide layer of 75% La and 25% Nb", "family": "dipole layers between amorphous silica and largely crystalline hafnia", "design": {"dopant": "Nb", "codopant": "La", "share": 75}, "added_cations_1e14_per_cm2": {"La": 5.44, "Nb": 1.81}, "method": "Learned potentials made this structure. NEP89 quenched the two films, and PET-MAD relaxed them, and then, with every mass set to 25 u, melted the middle of the stack at 5000 K, held it at 3200 K for 4.5 ps, cooled it to 1400 K in 9 ps and then to 100 K, and relaxed it. r²SCAN at 500 eV (PAW, Γ point, dipole correction) then relaxed it for up to 12 steps, towards 0.12 eV/Å. Atoms tagged 0 stayed where the potentials put them, and those tagged 2 moved as one body. The undoped stacks' and crystalline oxides' values were calculated beforehand in the DFT code, with the same PAW files. A threshold shift is the vacuum step of a blank, which is the same stack with a layer of HfO₂, less this stack's.", "check_against_measurements": "This method missed its check: for six elements, differences between mean shifts were 0.32 V off, where 0.25 was allowed and predicting no change gives 0.44. That supports a large change's direction, and not its size. The other quantities are unchecked. No measured shift was compared for Nb.", "limits": "There is no silicon channel, gate metal or fixed charge, and the layer was put at the interface by hand. The potentials have no explicit long-range electrostatics. PET-MAD's energies favour large dipoles more than r²SCAN's do, so it probably exaggerates differences between layers. The slab's free faces can set its gap. The melt's height is fixed by an assumed volume for each oxide, which the added thickness mostly repeats.", "note": "This is one small glass. Its step scatters from glass to glass by 0.6 to 1.2 V, depending on the layer, so only the mean of many is a prediction. A state's shares are as the DFT code divides it among the atoms, and another division would give other shares.", "zero_of_the_shifts": "The blank only adds HfO₂ to HfO₂, which should shift nothing, yet its vacuum step lies 0.26 ± 0.05 V from that of the stack with no layer, for an unknown cause. So the zero of these shifts is unsure by about that much, and those from the blank were mostly more negative than the measured ones.", "threshold_shift_of_all_cells_V": {"mean": -0.548, "standard_error": 0.065, "cells": 128, "mean_from_the_stack_with_no_layer": -0.283}, "r2SCAN": {"vacuum_step_hafnia_less_silica_eV": -0.245, "slab_gap_eV": 3.393, "highest_filled_state_shares": {"O": 0.95, "Si": 0.0, "Hf": 0.04, "Nb": 0.0, "La": 0.01}, "lowest_empty_state_shares": {"O": 0.34, "Si": 0.0, "Hf": 0.02, "Nb": 0.56, "La": 0.08}, "threshold_shift_V": -1.584, "largest_force_left_eV_per_angstrom": 0.21, "dopants": {"La": {"effective_coordination_number": 6.0, "oxygen_bond_angstrom": 2.47, "share_of_its_oxygens_on_Si": 0.44, "share_of_its_oxygens_on_Hf": 0.48}, "Nb": {"effective_coordination_number": 4.4, "oxygen_bond_angstrom": 1.907, "share_of_its_oxygens_on_Si": 0.22, "share_of_its_oxygens_on_Hf": 0.56}}, "Si_O_Si_bridges": 42, "oxygens_on_one_Si": 11, "O_O_bonds": 0}, "structure_from_the_learned_potentials": {"cell_angstrom": [10.5, 10.5, 30.0], "elements": "O O Si O O Si O O O O Si Si O Si O O Si Si Si O Si O O O Si Si O O O O Si Si O O O O Si O O O O O Si O Si Si O Si O O O O Si O O O O O O O O Si O Si Si Si O O Si O O O O O Hf O O O O O O Hf Hf Hf Hf O Hf Hf O O O O O O O Hf O Hf O O O O O O Hf O Hf Hf O O Hf O Hf O O O O O Hf Hf Hf O O Hf O O O Hf O O O Hf Hf O O Hf O O O O Hf Hf O O O Nb O O O O O O O Nb La La La O La O O La La O O O", "tags": "1001110011011110011100101001010001101000000101000011000101100111111101012112212121111221111122222121122112221122212211111111222211122122121122221111111111111111111111", "positions_angstrom": [[9.269, 6.178, 11.11], [4.109, 6.675, 7.605], [1.584, 4.051, 8.128], [1.09, 9.07, 10.661], [4.981, 5.156, 13.759], [2.527, 5.391, 10.806], [2.352, 7.379, 5.852], [8.678, 5.124, 7.745], [3.59, 9.194, 9.792], [8.785, 3.753, 9.907], [1.629, 8.667, 6.572], [8.796, 4.666, 11.292], [6.042, 7.352, 12.644], [2.225, 8.356, 9.67], [8.932, 9.843, 12.423], [1.655, 8.47, 8.198], [7.398, 9.168, 8.661], [5.529, 8.576, 13.635], [8.615, 0.234, 11.09], [4.138, 5.028, 10.918], [3.836, 0.393, 6.43], [2.869, 3.189, 7.66], [1.894, 8.586, 13.727], [0.127, 3.354, 7.964], [6.322, 5.784, 13.101], [7.943, 5.652, 6.381], [7.91, 9.407, 5.561], [1.871, 0.336, 12.396], [6.96, 10.434, 7.741], [2.418, 6.861, 10.118], [5.672, 6.67, 8.025], [6.789, 10.482, 6.12], [5.194, 10.15, 5.88], [7.493, 5.69, 14.207], [5.324, 2.179, 12.696], [5.534, 3.272, 6.786], [2.774, 9.929, 13.501], [0.074, 8.82, 6.084], [6.182, 8.06, 8.72], [6.534, 6.389, 6.693], [7.602, 4.289, 5.509], [2.514, 9.981, 6.178], [3.943, 3.288, 6.431], [4.962, 0.719, 10.497], [9.007, 8.393, 6.287], [8.344, 9.833, 13.964], [3.984, 0.674, 8.035], [2.973, 6.073, 6.599], [8.116, 2.613, 7.412], [3.692, 1.853, 5.676], [2.224, 0.895, 9.918], [1.813, 4.365, 9.745], [9.042, 3.619, 8.26], [3.614, 4.779, 5.777], [7.008, 1.477, 5.476], [6.802, 5.044, 11.589], [8.846, 6.849, 5.734], [1.904, 5.604, 12.271], [3.799, 2.943, 16.581], [8.65, 8.45, 7.885], [5.913, 5.393, 8.993], [3.728, 0.301, 9.569], [10.137, 0.765, 10.73], [1.166, 0.22, 10.95], [5.89, 1.822, 11.268], [5.618, 4.651, 10.398], [3.079, 0.506, 14.627], [5.842, 3.083, 10.212], [7.038, 2.917, 6.246], [7.998, 9.65, 10.061], [1.665, 5.462, 7.35], [7.474, 1.338, 11.317], [0.411, 5.95, 24.518], [1.35, 3.889, 18.681], [2.608, 4.057, 20.415], [8.051, 7.692, 22.509], [5.331, 0.696, 22.704], [3.894, 5.904, 20.936], [8.096, 2.44, 24.464], [3.9, 9.446, 20.922], [0.406, 2.45, 24.523], [5.229, 9.373, 19.317], [2.596, 7.683, 20.46], [10.383, 5.811, 18.877], [2.6, 4.493, 17.046], [0.404, 9.453, 24.524], [6.803, 4.191, 24.091], [7.9, 7.678, 20.377], [6.64, 9.356, 20.78], [3.892, 0.41, 18.846], [7.081, 1.949, 16.637], [6.638, 5.968, 20.738], [8.051, 4.189, 22.505], [8.095, 9.437, 24.469], [5.33, 4.196, 22.701], [1.553, 7.702, 24.095], [0.081, 0.698, 22.707], [2.557, 0.66, 20.303], [2.801, 7.707, 22.508], [3.833, 4.469, 18.844], [1.073, 0.762, 18.787], [8.051, 0.688, 22.511], [5.33, 7.699, 22.703], [9.199, 2.418, 20.848], [5.191, 6.014, 19.337], [0.079, 7.701, 22.708], [4.215, 2.447, 22.99], [6.802, 7.692, 24.094], [0.316, 6.657, 14.658], [9.216, 4.163, 18.887], [1.551, 0.701, 24.098], [8.1, 5.936, 24.464], [9.466, 2.446, 22.992], [6.73, 2.511, 20.294], [5.654, 2.444, 24.518], [2.847, 9.452, 24.468], [6.481, 4.714, 18.454], [3.863, 2.442, 20.754], [7.774, 4.239, 20.343], [10.332, 9.577, 18.807], [10.465, 2.438, 19.208], [1.362, 2.405, 20.695], [3.932, 7.689, 18.978], [7.719, 0.69, 20.367], [2.802, 4.199, 22.505], [2.852, 5.951, 24.459], [2.849, 2.454, 24.466], [9.468, 5.945, 22.992], [0.827, 8.375, 17.366], [9.434, 7.626, 18.985], [1.941, 4.261, 15.075], [9.464, 9.448, 22.995], [6.8, 0.691, 24.095], [6.458, 7.657, 18.743], [5.658, 5.945, 24.515], [4.219, 5.948, 22.986], [9.173, 5.914, 20.837], [0.08, 4.196, 22.707], [1.434, 6.05, 20.126], [9.179, 9.552, 20.659], [1.556, 4.199, 24.093], [4.214, 9.448, 22.994], [5.653, 9.444, 24.522], [2.802, 0.705, 22.511], [5.13, 7.852, 15.023], [10.068, 7.73, 16.143], [3.917, 5.877, 16.507], [9.222, 9.618, 16.929], [0.712, 5.733, 17.043], [9.041, 0.905, 18.727], [4.244, 9.325, 12.963], [1.407, 9.238, 20.182], [9.916, 2.46, 16.685], [8.662, 1.102, 16.652], [10.034, 4.449, 14.964], [6.356, 6.233, 16.236], [5.287, 2.368, 18.344], [9.291, 4.011, 12.651], [2.983, 6.476, 14.382], [6.513, 0.304, 18.74], [8.756, 6.522, 16.593], [10.435, 7.552, 12.497], [3.764, 2.627, 14.326], [6.748, 9.628, 13.877], [9.164, 8.541, 14.49], [8.721, 0.679, 14.737]]}, "structure_after_r2SCAN": {"cell_angstrom": [10.5, 10.5, 30.0], "elements": "O O Si O O Si O O O O Si Si O Si O O Si Si Si O Si O O O Si Si O O O O Si Si O O O O Si O O O O O Si O Si Si O Si O O O O Si O O O O O O O O Si O Si Si Si O O Si O O O O O Hf O O O O O O Hf Hf Hf Hf O Hf Hf O O O O O O O Hf O Hf O O O O O O Hf O Hf Hf O O Hf O Hf O O O O O Hf Hf Hf O O Hf O O O Hf O O O Hf Hf O O Hf O O O O Hf Hf O O O Nb O O O O O O O Nb La La La O La O O La La O O O", "tags": "1001110011011110011100101001010001101000000101000011000101100111111101012112212121111221111122222121122112221122212211111111222211122122121122221111111111111111111111", "positions_angstrom": [[9.053, 6.008, 11.149], [4.109, 6.675, 7.605], [1.584, 4.051, 8.128], [1.167, 8.938, 10.678], [4.713, 4.757, 13.753], [2.527, 5.334, 10.748], [2.352, 7.379, 5.852], [8.678, 5.124, 7.745], [3.651, 9.09, 9.701], [8.708, 3.648, 9.862], [1.629, 8.667, 6.572], [8.615, 4.482, 11.28], [5.766, 6.854, 12.509], [2.281, 8.267, 9.64], [8.85, 9.74, 12.374], [1.655, 8.47, 8.198], [7.398, 9.168, 8.661], [5.223, 8.111, 13.419], [8.627, 0.199, 11.077], [4.095, 4.837, 10.85], [3.836, 0.393, 6.43], [2.869, 3.189, 7.66], [1.571, 8.404, 13.859], [0.127, 3.354, 7.964], [6.071, 5.335, 13.071], [7.943, 5.652, 6.381], [7.91, 9.407, 5.561], [1.789, 0.165, 12.486], [6.96, 10.434, 7.741], [2.529, 6.755, 9.977], [5.672, 6.67, 8.025], [6.789, 10.482, 6.12], [5.194, 10.15, 5.88], [7.234, 5.193, 14.164], [5.255, 2.136, 12.513], [5.534, 3.272, 6.786], [2.621, 9.58, 13.508], [0.074, 8.82, 6.084], [6.182, 8.06, 8.72], [6.534, 6.389, 6.693], [7.602, 4.289, 5.509], [2.514, 9.981, 6.178], [3.943, 3.288, 6.431], [5.079, 0.526, 10.426], [9.007, 8.393, 6.287], [7.93, 9.483, 13.718], [3.984, 0.674, 8.035], [2.973, 6.073, 6.599], [8.116, 2.613, 7.412], [3.692, 1.853, 5.676], [2.306, 0.78, 10.028], [1.76, 4.308, 9.74], [9.042, 3.619, 8.26], [3.614, 4.779, 5.777], [7.008, 1.477, 5.476], [6.702, 4.704, 11.548], [8.846, 6.849, 5.734], [1.841, 5.614, 12.165], [3.354, 2.472, 16.248], [8.65, 8.45, 7.885], [5.913, 5.393, 8.993], [3.783, 0.196, 9.554], [10.179, 0.647, 10.74], [1.194, 0.08, 10.988], [5.908, 1.737, 11.138], [5.564, 4.487, 10.283], [3.242, 0.076, 14.563], [5.777, 2.927, 9.99], [7.038, 2.917, 6.246], [8.004, 9.636, 10.042], [1.665, 5.462, 7.35], [7.513, 1.336, 11.262], [-0.37, 5.366, 24.265], [0.982, 2.967, 18.353], [1.937, 3.429, 20.15], [7.27, 7.108, 22.256], [4.549, 0.112, 22.451], [3.132, 5.331, 20.66], [7.314, 1.856, 24.21], [3.147, 8.867, 20.663], [-0.376, 1.866, 24.27], [4.491, 8.808, 19.057], [1.85, 7.077, 20.209], [9.629, 5.42, 18.512], [2.116, 3.93, 16.848], [-0.378, 8.869, 24.271], [6.022, 3.607, 23.838], [7.082, 7.099, 20.163], [5.873, 8.792, 20.533], [3.176, -0.17, 18.595], [6.535, 1.591, 16.511], [5.871, 5.397, 20.479], [7.27, 3.605, 22.252], [7.314, 8.853, 24.216], [4.549, 3.612, 22.448], [0.772, 7.118, 23.842], [-0.701, 0.114, 22.454], [1.845, 0.083, 20.078], [2.02, 7.123, 22.255], [3.281, 3.822, 18.639], [0.371, 0.149, 18.606], [7.27, 0.104, 22.258], [4.549, 7.115, 22.45], [8.456, 1.868, 20.585], [4.449, 5.45, 19.044], [-0.703, 7.117, 22.455], [3.434, 1.863, 22.737], [6.02, 7.108, 23.841], [-0.014, 6.396, 14.571], [8.674, 3.654, 18.655], [0.77, 0.117, 23.845], [7.319, 5.352, 24.211], [8.685, 1.862, 22.739], [6.018, 1.966, 20.007], [4.873, 1.86, 24.265], [2.065, 8.868, 24.215], [5.932, 4.221, 18.208], [3.143, 1.818, 20.512], [7.107, 3.694, 20.05], [9.604, 9.014, 18.733], [9.838, 1.89, 18.979], [0.618, 1.847, 20.535], [3.195, 7.132, 18.751], [6.985, 0.155, 20.132], [2.021, 3.615, 22.252], [2.07, 5.367, 24.206], [2.068, 1.87, 24.214], [8.687, 5.361, 22.739], [0.174, 7.573, 17.42], [8.576, 7.153, 18.789], [1.652, 3.953, 14.801], [8.683, 8.864, 22.742], [6.019, 0.107, 23.842], [5.728, 7.092, 18.445], [4.877, 5.361, 24.262], [3.437, 5.364, 22.733], [8.425, 5.37, 20.564], [-0.701, 3.612, 22.454], [0.714, 5.442, 19.718], [8.432, 9.029, 20.474], [0.775, 3.615, 23.84], [3.433, 8.864, 22.74], [4.872, 8.86, 24.268], [2.02, 0.121, 22.258], [4.896, 7.472, 14.869], [9.524, 7.405, 15.959], [3.52, 5.411, 16.539], [8.776, 9.132, 16.683], [0.231, 4.877, 16.87], [8.361, 0.345, 18.518], [3.852, 8.72, 12.759], [0.646, 8.644, 20.037], [9.377, 1.954, 16.542], [8.071, 0.68, 16.51], [9.649, 4.09, 14.866], [5.942, 5.674, 16.188], [4.618, 1.736, 18.087], [9.159, 3.74, 12.562], [2.668, 6.187, 14.409], [5.841, -0.3, 18.468], [8.428, 6.004, 16.455], [10.287, 7.387, 12.431], [3.468, 2.302, 14.016], [6.375, 9.259, 13.373], [8.642, 8.126, 14.23], [8.111, 0.276, 14.621]]}, "run_times": ["melt and quench of 2 cells with the learned potential PET-MAD, 64 runs (166 atoms): 2,450 to 6,468 s each on 4 vCPUs (AMD EPYC, Intel Xeon).", "r²SCAN relaxation, 128 runs (166 atoms): 124 to 1,191 s each on 16 vCPUs (AMD EPYC, Intel Xeon).", "HSE06 single point, 4 runs (166 atoms): 526 to 824 s each on 16 vCPUs (AMD EPYC, Intel Xeon)."]}